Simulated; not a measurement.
{"fragment": "H", "formula": "H", "covered_by": "Si*, 25 in the cell, or 15.7 a nm²", "face": "Ru(0001)", "about": "Part of a network of reactions for the thermal atomic layer deposition of Ru on itself. The slab was cut from the crystal at rev-vdW-DF2's lattice (a = 2.711, c = 4.276 Å), and is 6.4 Å thick, with its lowest 50% of atoms held. In rev-vdW-DF2's tests of this slab with Cl, CO and an adatom, a finer k-mesh than the energies' moved an energy of adsorption by up to 0.01 eV (0.5%), a wider cell (where the site was the same) by 0.01 eV (0.6%), and more held layers by 0.07 eV (3.3%), where the percentages are of those energies' mean size.", "method": "Plane-wave PAW DFT in our DFT code. rev-vdW-DF2 made the structures and vibrations, from starts that learned potentials proposed, and r²SCAN+rVV10, optB88-vdW and RPBE are single points on those structures. optB88-vdW is close kin to rev-vdW-DF2, so their agreement shows little. RPBE has no dispersion, so it binds large fragments too weakly, to the slab and to each other. A star marks what is adsorbed. Energies are electronic, with no zero-point energy unless they say so. PET-MAD ran with D3 dispersion. The slab is Ru100, with its lowest 50 atoms held, in a cell of 1.59 nm² by 25 Å, with a dipole correction. Its k-mesh is 2×2 shifted for structures and 3×3 shifted for energies, which are extrapolated from a Gaussian smearing of 0.2 eV. Each energy had a search for lower electronic states. rev-vdW-DF2's also tested for a magnet, and the other methods have spin only where it found one. In a bond or a structure the slab's atoms are marked (s) and the layer's (l), and z is from the slab's highest atom under the layer alone. Atoms count as bonded within 1.22 times the sum of their covalent radii plus 0.1 Å, and hollows of different stacking aren't told apart. Wavenumbers are with the slab held still, so by the reduced mass the stretch of a bond to one of its atoms is too low, by up to about half where that atom is much the lighter. The layer is held still too, so the stretch of a heavy atom's bond to one of its light atoms can be several times too low. The layer serves as the surface. Its atoms stay near their places in the lowest arrangement found in which all touch the slab, and none of the slab's moves by over about 1.8 Å. Each energy is taken against that layer alone. Whatever the equation names is added to the whole layer. Whether such a layer would form, or last at a process's temperature, isn't tested here.", "the_layer_alone_in_rev-vdW-DF2": {"copies_by_their_bonds": {"Si to 3 Ru": 23, "no bond to the slab": 2}, "contacts_of_bonding_length_between_copies": {"Si–Si": 59}}, "known_errors": ["Against 9 binding energies of H, O and small molecules on Ru, Rh and Ir, derived from measurements, the mean absolute error was 0.33 eV (29% of the mean size) in rev-vdW-DF2, 0.49 (43%) in r²SCAN+rVV10, 0.33 (29%) in optB88-vdW and 0.29 (25%) in RPBE. In rev-vdW-DF2, all of them were too strong. RPBE's error is mostly that of NH₃ and two alkanes, which it binds too weakly or not at all. In rev-vdW-DF2, 7 differences between them of over 0.2 eV (0.61 on average) were 25% off, and 100% had the right sign. So rev-vdW-DF2 missed our pass mark (0.2 eV and 25%, with differences under 50% off and 85% right in sign). Trends between faces are barely tested. No measured case had a halogen, a precursor or a large ligand, or was on Mo or a compound.", "That check is of clean faces. Among spectators only two values were checked, water's binding among O on Ru and CO's barrier to burning among O on Rh (with 0.44 of a layer, against the measured 0.5), and the mean absolute error was 0.18 eV (20% of the mean size) in rev-vdW-DF2, 0.33 (37%) in r²SCAN+rVV10, 0.18 (21%) in optB88-vdW and 0.27 (30%) in RPBE. These are too few for a pass.", "A lower arrangement may exist. A fragment that is no step's reactant has seldom had such a start.", "Of 161 random states and tops on covered faces, a search twice as long from another seed found one lower by over 0.1 eV for 29 (18%), by 1.12 eV at most, and only a higher one for 25. It found one for 1 of the 2 that had none.", "In 14 random cases with no spin in the narrower cells, VASP's r²SCAN+rVV10 gave the saddles' heights over their two ends within 0.008 eV of this program's on average (1.0% of their mean size), and 0.04 eV at worst."], "search": "The learned potential PET-MAD relaxed 32 starts. Another learned potential relaxed the lowest again, with more starts. DFT relaxed 4 of the proposed structures.", "reaction": "0.5 H2(g) → H*", "its_energy_eV": {"covered": {"rev-vdW-DF2": -0.35, "r²SCAN+rVV10": -0.51, "optB88-vdW": -0.35, "RPBE": -0.3, "range": "0.21 eV, 56% of their mean size (0.16 eV without RPBE)", "signs": "agree"}, "clean": {"rev-vdW-DF2": -0.62, "r²SCAN+rVV10": -0.73, "optB88-vdW": -0.56, "RPBE": -0.47}}, "rise_from_the_clean_face_eV": {"rev-vdW-DF2": 0.27, "r²SCAN+rVV10": 0.22, "optB88-vdW": 0.2, "RPBE": 0.17, "range": "0.10 eV, 47% of their mean size (0.07 eV without RPBE)", "signs": "agree"}, "in_rev-vdW-DF2": {"bonded": "H to 1 Si", "bonded_on_the_clean_face": "H to 3 Ru", "bonds_to_the_slab_Å": {"H1–Si(l)": [1.5]}, "bader_charge_e": -0.6, "work_function_eV": {"the_layer_alone": 5.03, "with_it": 4.94}, "wavenumbers_cm-1": "508 536 2057", "structure_Å": "H1 0.00 0.00 4.60; Si(l) -0.02 -0.08 3.11"}, "notes": ["Some of the clean face's values are from a cell of another width."], "run_times": ["a search for a fragment's layers with the learned potential PET-MAD (137 atoms): 3,958 s on 16 vCPUs (AMD EPYC).", "anneals by molecular dynamics, and relaxations with a learned potential, and not DFT (125 atoms): 116 s on one shared H100.", "relaxations with a learned potential, and not DFT, 2 runs (125 to 126 atoms): 2 to 4 s each on one shared H100.", "rev-vdW-DF2 relaxation of a slab in our DFT code, 8 runs (125 to 126 atoms): 85 to 866 s each on 16 vCPUs (AMD EPYC, Intel Xeon).", "rev-vdW-DF2 single point on a slab in our DFT code, with a search for lower electronic states, 3 runs (125 to 126 atoms): 58 to 2,679 s each on 16 vCPUs (AMD EPYC, Intel Xeon).", "a search for a fragment's poses with the learned potential PET-MAD (126 atoms): 174 s on 16 vCPUs (Intel Xeon).", "a run of our DFT code that needed more memory (125 atoms): 2,916 s on 16 vCPUs (Intel Xeon).", "rev-vdW-DF2 single point on a slab in our DFT code, with a search for lower electronic states (125 atoms): 1,242 s on 32 vCPUs (Intel Xeon).", "r²SCAN+rVV10 single point on a slab in our DFT code, with a search for lower electronic states, 2 runs (125 to 126 atoms): 462 to 644 s each on 16 vCPUs (Intel Xeon).", "optB88-vdW single point on a slab in our DFT code, with a search for lower electronic states, 2 runs (125 to 126 atoms): 158 to 197 s each on 16 vCPUs (Intel Xeon).", "RPBE single point on a slab in our DFT code, with a search for lower electronic states, 2 runs (125 to 126 atoms): 126 to 235 s each on 16 vCPUs (Intel Xeon).", "rev-vdW-DF2 force constants of an adsorbate by finite differences in our DFT code (126 atoms): 185 s on 16 vCPUs (AMD EPYC)."]}